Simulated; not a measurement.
{"formula": "Li2LaPuO2Se2", "space_group": "P4mm", "property": "orbital make-up of the electronic states", "method": {"name": "r²SCAN, with Löwdin's projections of the states", "program": "our DFT code", "known_error": "In our tests on 61 crystals, our DFT code and VASP agreed within 0.05 eV on a centre and 1 point on a share nine times in ten, but another choice of orbitals often changes a share by 10 to 60% of itself, and typically moves a centre by 0.1 eV, or by 0.3 for an early metal's d and 0.7 for a metal's p."}, "notes": ["Our DFT code projects the states on free atoms' orbitals, made orthogonal by Löwdin's method, and our own script averages over energy, so counts and shares are approximate.", "A shell's centre is the mean energy of the middle 80% of its filled states, over all its element's atoms, and its marks are the means around their 10% and 90% points. Its count includes its share of the bonds, so a formally empty shell has one too.", "What a shell has below the lowest energy that is counted, as in the 2s bands of N, O and F, is left out, so its count can be short.", "Energies are from the valence-band top, and states are counted down to −12 eV. A shell may have gaps between its marks, so its centre is a mean and needn't be a level. Weight in a distant band can pull a mark far out, and the centre too.", "In reality the 5f states of Pu are much changed by spin–orbit coupling and by correlation, which are left out, so their figures are only a rough guide.", "The shares of the highest filled and the lowest empty state are means over any states that are degenerate with them. Those within 0.3 eV can differ, since a flatter band nearby can outweigh that state.", "The rest of the states lies in shells that aren't named, such as most elements' outer s, or in no orbital, as between the atoms. Most metals' empty p shells aren't projected on, so their neighbours' counts and shares take in part of that weight.", "The d shells of La and Pu are wide enough to take in part of the neighbours' states, so their weight in the filled states can be too high.", "The f shell of La is empty in the free atom, so its count is mixed in from other states, and its weight in the filled states depends much on the projection.", "These states are calculated without spin–orbit coupling, which would split Se 4p.", "The remaining notes are on the crystal's structure and ground state.", "A partly filled 5f shell has several states in r²SCAN, and a calculation can end in one that is up to 0.1 eV per atom above the lowest, with another gap and another ranking of the magnetic orders.", "r²SCAN puts the filled 5f levels of plutonium too high and the empty ones too low, so the real gap may be much wider than r²SCAN's.", "The ground state's two gaps alone don't show whether spin–orbit coupling has inverted the bands.", "With spin–orbit coupling a gap in r²SCAN is usually too narrow, unless the bands are inverted, so it needn't be nearer the real one than the gap without.", "r²SCAN can choose the wrong magnetic order, or give one to a crystal that really has none."], "caution": "The crystal's structure or ground state is in some doubt; see the notes after the results.", "values": {"filled_shells": {"La 5d": {"electrons_per_atom": 1.2, "centre_eV": -4.39, "lower_mark_eV": -5.3, "upper_mark_eV": -2.8}, "La 4f": {"electrons_per_atom": 0.2, "centre_eV": -3.56, "lower_mark_eV": -5.0, "upper_mark_eV": -1.7}, "Pu 6d": {"electrons_per_atom": 1.3, "centre_eV": -4.32, "lower_mark_eV": -5.2, "upper_mark_eV": -2.3}, "Pu 5f": {"electrons_per_atom": 5.2, "centre_eV": -0.7, "lower_mark_eV": -2.7, "upper_mark_eV": -0.1}, "O 2p": {"electrons_per_atom": 4.7, "centre_eV": -4.33, "lower_mark_eV": -5.2, "upper_mark_eV": -3.1}, "Se 4p": {"electrons_per_atom": 5.0, "centre_eV": -2.96, "lower_mark_eV": -4.2, "upper_mark_eV": -2.1}}, "shares_within_0.3_eV_of_the_valence_band_top_percent": {"Pu 5f": 91, "Se 4p": 3, "O 2p": 3, "Pu 6d": 1, "the rest": 1}, "shares_within_0.3_eV_of_the_conduction_band_bottom_percent": {"Pu 5f": 90, "Pu 6d": 4, "Se 4p": 2, "O 2p": 1, "La 5d": 1, "the rest": 2}, "shares_of_the_highest_filled_state_percent": {"Pu 5f": 86, "O 2p": 5, "Se 4p": 5, "the rest": 3}, "shares_of_the_lowest_empty_state_percent": {"Pu 5f": 88, "Pu 6d": 7, "Se 4p": 2, "the rest": 2}, "other_spins_edge_below_the_valence_band_top_eV": 1.62, "other_spins_edge_above_the_conduction_band_bottom_eV": 1.08, "top_and_bottom_have_opposite_spins": false}, "structure": {"cell": {"a": 4.05, "c": 9.022}, "sites": [["Li", "2c", 0.5, 0, 0], ["La", "1a", 0, 0, 0.3699], ["Pu", "1b", 0.5, 0.5, 0.6372], ["O", "2c", 0.5, 0, 0.5079], ["Se", "1a", 0, 0, 0.8302], ["Se", "1b", 0.5, 0.5, 0.1742]], "relaxed_in": "r²SCAN", "starting_structure": "a calculated one from the Open Quantum Materials Database"}, "ground_state": {"method": "r²SCAN", "program": "our DFT code", "energy_above_hull_meV_per_atom": 12, "magnetic_order": "ferromagnetic", "kind_of_order_is_decided_in_this_method": false}, "notes_on_the_results": {"notes": ["The remaining notes are on the crystal's structure and ground state.", "The ground state's moments on plutonium are the spins alone, without the orbital moments that spin–orbit coupling brings. The real moments on plutonium, and their order, may be quite different, or they may vanish.", "The magnetic order is undecided, since an order that lay near or below parallel spins in rougher runs has no final run on this structure.", "A distortion to a lower symmetry shifts atoms by up to 0.01 Å, which is averaged out in the structure that is given."]}, "run_times": {"this_property": ["Our DFT code, r²SCAN single point with density of states (16 atoms, 112 k-points, 896-point k-mesh for the density of states, spin-polarised): 2.9 min on 16 vCPUs (Intel Xeon)."]}}